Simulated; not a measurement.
{"formula": "In4AsP3", "space_group": "P-43m", "property": "core-level binding energy in X-ray photoemission", "of": {"line": "As 3d5/2"}, "method": {"name": "HSE06 without the valence electrons' spin–orbit coupling, with a core electron taken out of one atom in a supercell of 32 atoms, and the valence electrons relaxed (ΔSCF)", "program": "dft", "known_error": "In our tests without moments, this calculation in HSE06 put 15 measured lines of elements past Ti too low by 0.4 to 2.8 eV, so only differences between one element's crystals should be set against measurements."}, "notes": ["The hole leaves the supercell charged. The DFT code adds 0.22 eV for its periodic images, with the electrons' permittivity of 10.3 that it gives in r²SCAN.", "Counted from the valence band's top, an energy tells as much of that top as of the atom's charge, and a spectrum that is counted from the Fermi level would lie higher.", "The energies are the calculation's own, with no measured line to set their scale. In the supercell, the DFT code's search for a lower state of the electrons was off. Satellites, vibrations and surfaces are left out."], "caution": "The crystal's structure or ground state is in some doubt; see the notes after the results.", "values": {"binding_energy_from_the_valence_band_top_eV": 39.61, "counted_from": "the valence band's top"}, "structure": {"cell": {"a": 5.934}, "sites": [["In", "4e", 0.2539, 0.2539, 0.2539], ["As", "1a", 0, 0, 0], ["P", "3c", 0, 0.5, 0.5]], "relaxed_in": "r²SCAN+rVV10", "starting_structure": "an ordered model of a disordered alloy, made by putting other elements into a structure from the Materials Project or the Crystallography Open Database and relaxing it with the learned potential PET-OMat"}, "ground_state": {"method": "r²SCAN+rVV10", "program": "dft", "energy_above_hull_meV_per_atom": 4, "magnetic_order": "none"}, "notes_on_the_results": {"notes": ["The same calculation in plain r²SCAN gives 40.70 eV. Part of that difference is the core's own, and alike in all of the element's crystals.", "The remaining notes are on the crystal's structure and ground state.", "At its size, the gap in r²SCAN+rVV10 is typically 20 to 40% too narrow, by our tests, and can be under half the real one."]}, "run_times": {"this_property": ["HSE06 single point (8 atoms, 32 k-points): 10 s on 16 vCPUs (AMD EPYC).", "r²SCAN DFPT permittivity and Born charges with their ground state (8 atoms, 256 k-points, 256-point k-mesh for the density and further k-points of its own for the field's response): 18 s on 16 vCPUs (AMD EPYC).", "pydefect, image-charge correction: 2 s on 4 vCPUs (AMD EPYC).", "HSE06 ΔSCF core-level binding energy from a ground state and a spin-polarised core-hole run (32 atoms, 2×2×2 k-mesh): 4.8 min on 16 vCPUs (AMD EPYC).", "r²SCAN+rVV10 single point (8 atoms, 32 k-points): 7 s on 4 vCPUs (AMD EPYC).", "r²SCAN single point (8 atoms, 32 k-points): 6 s on 4 vCPUs (AMD EPYC).", "r²SCAN ΔSCF core-level binding energy from a ground state and a spin-polarised core-hole run (32 atoms, 2×2×2 k-mesh): 16 s on 16 vCPUs (AMD EPYC).", "Together these used 89 vCPU-minutes."]}}